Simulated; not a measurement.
{"formula": "CsPdScCl6", "space_group": "P312", "property": "band gap", "method": {"name": "HSE06, without phonons or spin–orbit coupling", "program": "dft", "known_error": "In our one test on a magnet of a 4d or 5d metal HSE06's gap was about 2 eV wider than the measured one, and in 44 magnetic insulators of 3d metals it missed by 0.7 eV on average."}, "notes": ["The least direct gap is taken within one spin.", "HSE06's band edges were sought on its k-mesh, at points where the ground state's bands lie at or near their edges, and where its own levels pointed to a narrower gap. So a place that symmetry doesn't fix is usually taken from those bands, and is only rough.", "Excitations within a partly filled d shell can absorb light far below this gap.", "Coordinates of k are in the reciprocal axes of the conventional cell.", "The remaining notes are on the crystal's structure and ground state.", "r²SCAN+rVV10 can choose the wrong magnetic order, or give one to a crystal that really has none."], "caution": "The crystal's structure or ground state is in some doubt; see the notes after the results.", "values": {"band_gap_eV": 2.64, "gap_type": "between opposite spins", "valence_top_at": "near k = (0.33, 0.33, 0.25)", "conduction_bottom_at": "near k = (0.67, −0.33, 0.17)", "least_direct_gap_eV": 3.48, "least_direct_gap_at": "near k = (0.67, −0.33, 0.1)"}, "structure": {"cell": {"a": 6.436, "c": 7.857}, "sites": [["Cs", "1a", 0, 0, 0], ["Pd", "1d", "1/3", "2/3", 0.5], ["Sc", "1f", "2/3", "1/3", 0.5], ["Cl", "6l", 0.3653, 0.0038, 0.6829]], "relaxed_in": "r²SCAN+rVV10", "starting_structure": "a calculated one from the Alexandria database"}, "ground_state": {"method": "r²SCAN+rVV10", "program": "dft", "energy_above_hull_meV_per_atom": 77, "band_gap_eV": 1.45, "magnetic_order": "ferromagnetic", "kind_of_order_is_decided_in_this_method": false}, "notes_on_the_results": {"notes": ["The valence top is in the majority spin, and the conduction bottom in the other.", "The remaining notes are on the crystal's structure and ground state.", "The magnetic order is undecided, since the lowest states are too close to rank with confidence."]}, "run_times": {"this_property": ["HSE06 single point with band energies (9 atoms, 24 k-points, bands at 2 k-points, spin-polarised): 22 s on 16 vCPUs (AMD EPYC)."]}}